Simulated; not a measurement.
{"formula": "Nd3UO6Cl3", "space_group": "P6_3/m", "property": "relaxed structure and formation energy", "method": {"name": "r²SCAN", "program": "Our DFT code, and our DFT code for spin–orbit coupling", "known_error": "On compounds of Pa to Cm in our tests, with or without rVV10, it missed over 50 measured formation enthalpies by 0.07 to 0.08 eV per atom and 147 volumes by 2.2% on average."}, "notes": ["A learned potential took the relaxation's first steps, and DFT finished it. No distortion of lower symmetry was looked for, except any that an order of spins or orbitals brings, so the crystal may be unstable against one.", "The values with spin–orbit coupling rest on a further run, with no atom moved. All the others leave it out. With Pa to Cm we haven't tested the coupling's effect on the formation energy against measurement, and it can differ much between functionals and between programs.", "The hull is built from a list of measured and predicted phases of these elements, in the same method. Most of those were relaxed by a learned potential and then loosely by DFT, which in a few left the potential's cell as it was.", "Our list of phases has no other structure of this formula, so none was compared.", "Nd is calculated as trivalent, with its 4f electrons held in the core, so their moment and levels are left out. Its PAW file is pslibrary's, regenerated with an added f projector that was set by agreement with VASP.", "Uranium has no stable isotope, so this crystal is radioactive.", "Where empty 5f levels set the gap, that in r²SCAN can be far narrower than a hybrid functional's, and we haven't tested it against measurement.", "With spin–orbit coupling a gap in r²SCAN is usually too narrow, so it needn't be nearer the real one than the gap without."], "structure": {"cell": {"a": 9.412, "c": 5.552}, "sites": [["Nd", "6h", 0.4047, 0.0905, 0.25], ["U", "2c", "1/3", "2/3", 0.25], ["O", "12i", 0.151, 0.5164, 0.006], ["Cl", "6h", 0.0587, 0.8104, 0.25]], "relaxed_in": "r²SCAN", "before_relaxation": {"source": "a calculated one from the Materials Project", "space_group": "P6_3/m", "cell": {"a": 9.461, "c": 5.581}, "sites": [["Nd", "6h", 0.4052, 0.0903, 0.25], ["U", "2c", "1/3", "2/3", 0.25], ["O", "12i", 0.1508, 0.5163, 0.0057], ["Cl", "6h", 0.0592, 0.8116, 0.25]]}}, "values": {"formation_energy_eV_per_atom": -3.359, "energy_above_hull_meV_per_atom": 0, "band_gap_eV": 1.7, "gap_is_direct": true, "least_direct_gap_eV": 1.7, "density_g_per_cm3": 6.81, "volume_Å3_per_atom": 16.38, "magnetic_order_without_4f_moments": "none", "formation_energy_with_spin_orbit_eV_per_atom": -3.381, "band_gap_with_spin_orbit_eV": 1.53, "least_direct_gap_with_spin_orbit_eV": 1.53, "dimensions_of_bonding": 3, "is_polar": false, "nearest_neighbours_Å": {"U–O": 2.09, "Nd–O": 2.41, "Nd–Cl": 2.99}, "neighbours": {"Nd": "6 O (2 at 2.41, 2 at 2.51 and 2 at 2.66 Å) and 4 Cl (1 at 2.99, 1 at 3.05 and 2 at 3.09 Å)", "U": "6 O at 2.09 Å [UO₆ trigonal prism]", "O": "1 U at 2.09 Å and 3 Nd (1 at 2.41, 1 at 2.51 and 1 at 2.66 Å)", "Cl": "4 Nd (1 at 2.99, 1 at 3.05 and 2 at 3.09 Å)"}, "shortest_distances_of_other_pairs_Å": {"Nd–U": 3.66}, "lowest_mixture_of_other_formulas": [{"formula": "NdOCl", "space_group": "P4/nmm", "share_of_atoms": 0.692, "formation_energy_eV_per_atom": -3.391, "structure_is_from": "the Materials Project"}, {"formula": "UO3", "space_group": "I4/mmm", "share_of_atoms": 0.308, "formation_energy_eV_per_atom": -3.24, "structure_is_from": "our own calculations"}], "energy_above_that_mixture_meV_per_atom": -14}, "notes_on_the_results": {"notes": ["Through its 6 O and 4 Cl, Nd shares faces with 4 Nd, edges with 4 Nd and 3 U, and corners with 4 Nd. Through its 6 O, U shares edges with 9 Nd.", "The formation energy is relative to double hcp Nd, α-U, O₂ molecules and Cl₂ molecules.", "The relaxed crystal is itself among the listed phases, one from the Materials Project, and the Materials Project or the COD lists a sample in its space group.", "Formation energies here have false steps from one lanthanide to the next. In our tests against measurement, and relative to La₂O₃, the sesquioxides in plain r²SCAN are bound too weakly by 0.4 eV for each Pr, 0.25 for Nd and 0.1 for Sm, and too strongly for Tb to Tm. The steps are smaller in alloys. The energy above the hull mostly cancels these steps. These calculations overstate the lanthanides' contraction. In our r²SCAN tests against measured cells, insulators' volumes were typically 2% too large with Pr or Nd and 1 to 2% too small with Dy to Tm, against 0.5% too large with Y, La or Lu.", "No moments survive from a start with parallel spins.", "The band gap is direct, at Γ.", "The earlier builds can't add it with PAW files that hold 4f electrons in the core. The two runs' gaps are 1.59 eV with the coupling and 1.76 eV without it, and the gap that is given adds that change to the ground state's own."]}, "run_times": {"relaxation_and_ground_state": ["The learned potential PET-OMat, first guess at the structure, which DFT may not use (26 atoms): 6 s on 4 vCPUs (AMD EPYC).", "Our DFT code, r²SCAN single point (26 atoms, 36 k-points, spin-polarised): 47 s on 4 vCPUs (AMD EPYC).", "Our DFT code, r²SCAN single point (26 atoms, 112 k-points): 13 s on 16 vCPUs (AMD EPYC).", "Our DFT code, r²SCAN relaxation (26 atoms, 36 k-points, 7 steps): 45 s on 16 vCPUs (AMD EPYC).", "Our DFT code, r²SCAN single point with band energies (26 atoms, 36 k-points, bands at 53 k-points): 17 s on 16 vCPUs (AMD EPYC).", "Our DFT code, r²SCAN single point with band energies (26 atoms, 36 k-points, bands at 3 k-points): 17 s on 4 vCPUs (AMD EPYC).", "Our DFT code, r²SCAN single point with band energies (26 atoms, 36 k-points, bands at 7 k-points): 21 s on 4 vCPUs (Intel Xeon).", "Our DFT code, r²SCAN+SOC single point with band energies (26 atoms, 36 k-points, bands at 7 k-points, with a search for the band edges over many further k-points): 6.5 min on 4 vCPUs (Intel Xeon).", "Together these used 52 vCPU-minutes."]}}